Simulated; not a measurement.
{"reaction": "Ga(iPr-amd) + H2O → Ga(OH) + HiPr-amd", "what": "Exchange of iPr-amd in (N,N'-diisopropylacetamidinato)gallium with H2O, in the gas", "ligands": {"iPr-amd": "N,N'-diisopropylacetamidinato", "OH": "hydroxo"}, "about": "Each species is calculated as one uncharged molecule in vacuum, in its lowest form found, whatever its form in a real solid, liquid or vapour. Molecules are chosen to fill series, and some have never been made.", "series": ["Exchange of iPr-amd in M(iPr-amd) with H2O, in the gas", "Exchange of X in GaX with H2O, in the gas"], "method": {"program": "The DFT code, in Gaussian basis sets, with all electrons and scalar relativity (X2C).", "structures": "Shapes, conformers and spins were searched with the learned potential OrbMol-v2. The lowest few of each spin were then relaxed in PBE0-D3(BJ), which also gave the harmonic vibrations. That used x2c-TZVPPall on C and H, and the energies' basis on other atoms.", "energies": "Single points on those structures, each with a search for lower electronic states, in x2c-TZVPPall (quadruple zeta from K on) with added diffuse functions, and with no counterpoise correction. Open shells are unrestricted, and so is a singlet where that lowers it. Each species has the spin that is lowest in ωB97M-V, which is the main method. ωB97M(2) is a double hybrid.", "CCSD(T)": "On restricted Hartree–Fock orbitals, in x2c-TZVPPall, plus MP2's change on going to x2c-QZVPPall with added diffuse functions. Hf to Hg instead have cc-pwCVTZ-PP and cc-pwCVQZ-PP, with core potentials. The valence is correlated, with any shells just under it, and the rest is frozen. It isn't extrapolated to a complete basis.", "thermal_terms": "An ideal gas at 1 bar, of rigid rotors with PBE0-D3(BJ)'s unscaled harmonic vibrations. The entropy of modes under about 100 cm⁻¹ is damped by Grimme's formula. Only one conformer counts, so entropies and free energies of floppy molecules are rough. All the methods share these terms, and the spin–orbit shift.", "charges_and_bond_orders": "Intrinsic charges and spin populations come from the DFT code's own form of intrinsic atomic orbitals, and bond orders are Wiberg–Mayer indices in similar orbitals.", "spin_orbit_coupling": "Only degenerate radicals' first-order lowering is counted, from their PBE0 orbitals, or for a free atom from the DFT code's built-in PBE atom."}, "check_against_measurements": "This reaction counts as unchecked, as the check had too few cases like it. On 30 measured exchange enthalpies (nearly all the mean, per ligand, of replacing all of a centre's halides, methyls or hydrides with HF or water), ωB97M-V is off by a mean of 5 kJ/mol (11%), and passes the marks that were set beforehand.", "check_of_the_search": "Of 139 random reactions that were searched again, with 2.5 times the effort and other random starts, 0 of 263 species and 2 of 32 saddles came out over 4 kJ/mol lower. The largest fall in a barrier was 41 kJ/mol (13%). The reaction enthalpies moved by a mean of 0.1 kJ/mol (0.04%). That leaves out 1 whose repeat hadn't ended.", "products_less_reactants": {"enthalpy_at_298_K_kJ_per_mol": {"ωB97M-V": -11.1, "PBE0-D3(BJ)": -4.0, "r²SCAN-D4": -6.7, "ωB97M(2)": -7.6, "CCSD(T)": -1.9}, "agreement": "The 5 values leave its sign open, as at least one is within 4 kJ/mol of zero. They span 9 kJ/mol, or 83% of ωB97M-V's.", "its_parts_kJ_per_mol": {"ωB97M-V electronic energy": -12.2, "spin–orbit shift": 0.0, "PBE0-D3(BJ) zero-point energy": 4.7, "heating to 298 K": -3.6}, "PBE0-D3(BJ)_entropy_at_298_K_J_per_mol_K": 19, "ωB97M-V_Gibbs_energy_at_1_bar_kJ_per_mol": {"298 K": -17, "500 K": -22, "700 K": -28}, "D3(BJ)_dispersion's_part_of_PBE0's_value_kJ_per_mol": 8.0}, "barrier": {"path": "One step, in the reactant's spin, in which one molecule of the co-reactant binds to the centre, and passes a hydrogen to the leaving ligand's donor atom. No other mechanism was searched, and one may be faster. Any complex of the two reactants isn't calculated here. Where a Lewis acid meets a base such as NH3 or H2O, the barrier from their complex can be higher by 100 kJ/mol or more.", "search": "It's the lowest found in 32 tries with the learned potential OrbMol-v2, refined in PBE0-D3(BJ). Only the potential's own saddle, which lies close by, was followed downhill to both sides.", "check_against_measurements": "This kind of step is unchecked, as the check had no such case. A check on 9 measured activation energies (of β-hydride elimination from alkyls of B, Al and Ga, and of the decay of SiH4, Si2H6 and GeH4) missed its marks, as only 5 gave a saddle in PBE0. With ωB97M-V added for such saddles, 9 of the same cases give one, and ωB97M-V is off by a mean of 10 kJ/mol (6.3%), and most on Si2H6, whose saddle lies under its products. Its changes between like molecules are 83% off, and too few are clear for a verdict.", "notes": ["The saddle lies below the separate reactants, which first bind to each other.", "In enthalpy the saddle lies below the separate products, so parting those takes more than this barrier."], "from_the_separate_reactants_to_the_saddle_without_tunnelling": {"enthalpy_at_298_K_kJ_per_mol": {"ωB97M-V": -18.3, "PBE0-D3(BJ)": -23.1, "r²SCAN-D4": -28.2, "ωB97M(2)": -15.9, "CCSD(T)": -14.4}, "agreement": "The 5 values agree on its sign. They span 14 kJ/mol, or 75% of ωB97M-V's.", "its_parts_kJ_per_mol": {"ωB97M-V electronic energy": -19.4, "spin–orbit shift": 0.0, "PBE0-D3(BJ) zero-point energy": 8.4, "heating to 298 K": -7.3}, "PBE0-D3(BJ)_entropy_at_298_K_J_per_mol_K": -172, "ωB97M-V_Gibbs_energy_at_1_bar_kJ_per_mol": {"298 K": 33, "500 K": 67, "700 K": 100}, "D3(BJ)_dispersion's_part_of_PBE0's_value_kJ_per_mol": -10.8}, "saddle_in_PBE0-D3(BJ)": {"imaginary_wavenumber_cm⁻¹": 67, "breaking": [{"bond": "O–H", "length_Å": 1.044, "order": 0.59}, {"bond": "Ga–N", "length_Å": 2.88, "order": 0.08}], "forming": [{"bond": "N–H", "length_Å": 1.548, "order": 0.23}, {"bond": "Ga–O", "length_Å": 2.219, "order": 0.36}], "moving_hydrogen's_intrinsic_charge_e": 0.36, "centre's_intrinsic_charge_e": 0.33, "atoms_Å": "Ga 0.000 0.000 0.000; C -1.541 -1.709 4.201; C -2.385 -0.725 3.406; C -3.549 -1.444 2.733; N -1.537 -0.073 2.434; C -1.825 1.089 1.898; C -2.980 1.944 2.352; N -1.023 1.517 0.921; C -1.153 2.832 0.324; C -2.016 2.802 -0.934; C 0.235 3.371 0.009; H -1.126 -2.472 3.537; H -2.139 -2.212 4.962; H -0.712 -1.199 4.695; H -2.793 0.000 4.124; H -4.175 -1.958 3.465; H -4.177 -0.747 2.175; H -3.165 -2.183 2.025; H -3.534 2.337 1.501; H -3.668 1.395 2.986; H -2.606 2.798 2.921; H -1.615 3.521 1.039; H -2.121 3.800 -1.365; H -1.561 2.154 -1.688; H -3.013 2.412 -0.723; H 0.743 2.727 -0.717; H 0.180 4.372 -0.424; H 0.848 3.410 0.910; O 0.966 -0.337 1.970; H -0.014 -0.329 2.332; H 1.297 -1.232 2.055"}}, "rates": {"method": "Transition-state theory for this one path, with no tunnelling or recrossing, for a free precursor molecule in 100 Pa of the co-reactant. It's capped where the step or its reverse would outrun the collisions of hard spheres 5 Å across. Where the two bind by over about 90 kJ/mol, most of the precursor can be held as their complex, and reacts more slowly than this. It's the forward rate alone, in the high-pressure limit, so a small molecule at a reactor's pressure can be far slower, and a surface far faster. The rates aren't checked against measurements, and an error of 10 kJ/mol changes one 8-fold at 300 °C. The methods share their entropies, whose error can be tenfold too, and isn't in the spread.", "200 °C": {"log10_of_the_rate_per_s": {"ωB97M-V": 3.1, "PBE0-D3(BJ)": 3.6, "r²SCAN-D4": 4.2, "ωB97M(2)": 2.8, "CCSD(T)": 2.7}, "spread_across_methods_in_powers_of_ten": 1.5, "in_ωB97M-V": {"set_by": "the saddle", "ΔH_kJ_per_mol": -19, "log10_of_the_prefactor_of_exp(−ΔH/RT)_per_s": 1.0}}, "300 °C": {"log10_of_the_rate_per_s": {"ωB97M-V": 2.9, "PBE0-D3(BJ)": 3.3, "r²SCAN-D4": 3.8, "ωB97M(2)": 2.6, "CCSD(T)": 2.5}, "spread_across_methods_in_powers_of_ten": 1.3, "in_ωB97M-V": {"set_by": "the saddle", "ΔH_kJ_per_mol": -19, "log10_of_the_prefactor_of_exp(−ΔH/RT)_per_s": 1.1}}, "400 °C": {"log10_of_the_rate_per_s": {"ωB97M-V": 2.7, "PBE0-D3(BJ)": 3.1, "r²SCAN-D4": 3.5, "ωB97M(2)": 2.5, "CCSD(T)": 2.4}, "spread_across_methods_in_powers_of_ten": 1.1, "in_ωB97M-V": {"set_by": "the saddle", "ΔH_kJ_per_mol": -19, "log10_of_the_prefactor_of_exp(−ΔH/RT)_per_s": 1.2}}}, "species": [{"species": "Ga(iPr-amd)", "name": "(N,N'-diisopropylacetamidinato)gallium", "formula": "C8H17GaN2", "spin": "singlet", "spins_tried": ["singlet", "triplet"], "starts_relaxed": {"by the learned potential": 38, "by DFT, until clearly higher": 3}, "in_PBE0-D3(BJ)": {"bonds_to_the_centre": [{"ligand": "iPr-amd", "count": 1, "binds": "by 2 of its 2 possible donor atoms", "distances_Å": {"Ga–N": [2.122, 2.131]}, "sum_of_those_bonds'_orders": 1.07, "ligand's_intrinsic_charge_e": -0.28}], "angles_degrees": {"N–Ga–N": [62]}, "centre's_charge_e": {"intrinsic": 0.28, "Bader": 0.63}, "dipole_moment_D": 2.88, "highest_filled_level_eV": -5.57, "orbital_gap_eV": 4.6, "zero_point_energy_kJ_per_mol": 638.1, "entropy_at_298_K_J_per_mol_K": 506, "strongest_harmonic_infrared_bands_[cm⁻¹,km/mol]": [[1264, 95], [1362, 142], [1459, 99], [1568, 558], [3121, 172]], "atoms_Å": "Ga 0.000 0.000 0.000; C -1.628 2.062 -2.580; C -1.850 2.576 -1.168; C -1.104 3.887 -0.945; N -1.433 1.560 -0.236; C -1.829 1.465 1.022; C -2.868 2.341 1.655; N -1.195 0.508 1.678; C -1.486 0.118 3.033; C -0.200 -0.330 3.709; C -2.533 -0.991 3.077; H -0.569 1.848 -2.742; H -1.943 2.800 -3.319; H -2.187 1.140 -2.749; H -2.927 2.771 -1.055; H -1.423 4.649 -1.660; H -1.275 4.272 0.063; H -0.030 3.729 -1.066; H -2.402 2.984 2.405; H -3.365 2.973 0.924; H -3.618 1.737 2.166; H -1.876 0.978 3.595; H -0.384 -0.638 4.740; H 0.232 -1.178 3.172; H 0.537 0.476 3.713; H -2.165 -1.871 2.543; H -2.759 -1.282 4.105; H -3.462 -0.675 2.598"}}, {"species": "H2O", "name": "water", "formula": "H2O", "smiles": "O", "spin": "singlet"}, {"species": "Ga(OH)", "name": "hydroxogallium", "formula": "HGaO", "spin": "singlet", "spins_tried": ["singlet", "triplet"], "starts_relaxed": {"by the learned potential": 14, "by DFT, until clearly higher": 6}, "in_PBE0-D3(BJ)": {"bonds_to_the_centre": [{"ligand": "OH", "count": 1, "distances_Å": {"Ga–O": 1.805}, "bond_order": 0.97, "relaxed_force_constant_N_per_m": 294, "ligand's_intrinsic_charge_e": -0.48}], "centre's_charge_e": {"intrinsic": 0.48, "Bader": 0.7}, "dipole_moment_D": 1.39, "highest_filled_level_eV": -7.16, "orbital_gap_eV": 5.98, "zero_point_energy_kJ_per_mol": 30.0, "entropy_at_298_K_J_per_mol_K": 247, "strongest_harmonic_infrared_bands_[cm⁻¹,km/mol]": [[463, 93], [633, 120], [3922, 51]], "atoms_Å": "Ga 0.000 0.000 0.000; O -0.190 -1.618 -0.779; H 0.450 -2.329 -0.811"}}, {"species": "HiPr-amd", "name": "N,N'-diisopropylacetamidine", "formula": "C8H18N2", "smiles": "CC(=NC(C)C)NC(C)C", "spin": "singlet"}], "run_times": ["search over shapes, conformers and spins, with the learned potential OrbMol-v2, 4 runs (3 to 28 atoms): 12 to 172 s each on 4 vCPUs (AMD EPYC).", "PBE0-D3(BJ) relaxations and vibrations, in the DFT code, 2 runs (28 atoms): 95 to 397 s each on 16 vCPUs (AMD EPYC).", "single points in four functionals, with PBE0's charges and bond orders, in the DFT code, 3 runs (28 to 31 atoms): 60 to 183 s each on 16 vCPUs (AMD EPYC).", "PBE0-D3(BJ) relaxations and vibrations, in the DFT code, 2 runs (3 atoms): 7 to 70 s each on 4 vCPUs (AMD EPYC).", "single points in four functionals, with PBE0's charges and bond orders, in the DFT code, 2 runs (3 atoms): 13 to 30 s each on 4 vCPUs (AMD EPYC).", "CCSD(T) in a triple-zeta basis, and MP2 in a quadruple-zeta one, in the DFT code, 3 runs (28 to 31 atoms): 29 to 67 s each on one H200.", "CCSD(T) in a triple-zeta basis, and MP2 in a quadruple-zeta one, in the DFT code, 2 runs (3 atoms): 3 to 7 s each on 4 vCPUs (AMD EPYC).", "search for the saddle point, with the learned potential OrbMol-v2 (31 atoms): 1,139 s on 4 vCPUs (AMD EPYC).", "PBE0-D3(BJ) saddle search and vibrations, in the DFT code (31 atoms): 162 s on 16 vCPUs (AMD EPYC)."]}